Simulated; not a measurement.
{"formula": "BaRuO3", "space_group": "Pm-3m", "property": "electric field gradients and quadrupole couplings", "method": {"name": "r²SCAN", "program": "dft", "known_error": "In our tests on 74 crystals, none a known magnet or with a U, 83 quadrupole couplings lay typically 10% from the measured ones, but small ones can be far off, and in four salts with nearly degenerate d orbitals Fe's Mössbauer splittings were mostly 1.6 to 3 times too large."}, "notes": ["The gradients are for atoms at rest. Vzz is the tensor's principal value of largest size. A coupling is the size of eQVzz/h, for the isotope's tabulated quadrupole moment Q (Stone, IAEA, INDC(NDS)-0833, 2021).", "The gradients are those of the magnetic state, whose order, uneven filling of the orbitals or slight distortion can give a site a gradient or an asymmetry that the structure's symmetry forbids. Where it makes a site's atoms differ, the largest is given. An NQR line leaves out the hyperfine field of that order, which would split it.", "The remaining notes are on the crystal's structure and ground state.", "Without a U, r²SCAN can turn an insulating oxide or halide with moments into a metal.", "r²SCAN can give a metal moments that are too large, or that the real one lacks, and can choose the wrong order."], "caution": "Some of these results are doubtful; see the notes after them.", "values": {"sites": {"Ba": {"Vzz_1e21_V_per_m2": -0.09, "asymmetry": 0.04, "isotope": "137Ba", "quadrupole_coupling_size_MHz": 0.52, "highest_NQR_line_MHz": 0.26}, "Ru": {"Vzz_1e21_V_per_m2": null}, "O": {"Vzz_1e21_V_per_m2": 11.6, "asymmetry": 0.0, "Vzz_axis": "along ⟨100⟩ (towards a neighbouring Ru)", "isotope": "17O", "quadrupole_coupling_size_MHz": 7.15, "highest_NQR_line_MHz": 2.15}}}, "structure": {"cell": {"a": 4.02}, "sites": [["Ba", "1a", 0, 0, 0], ["Ru", "1b", 0.5, 0.5, 0.5], ["O", "3c", 0, 0.5, 0.5]], "relaxed_in": "r²SCAN", "starting_structure": "a calculated one from the Open Quantum Materials Database"}, "ground_state": {"method": "r²SCAN", "program": "dft", "energy_above_hull_meV_per_atom": 32, "magnetic_order": "ferromagnetic"}, "notes_on_the_results": {"notes": ["In 10²¹ V/m², Vzz comes out as +0.04 (asymmetry 0.00) at Ru. That isn't given as a value, since it changes much with the k-points.", "Among the atoms of O, Vzz lies along 3 different directions.", "By Löwdin's projections, O's p orbital along the axis of Vzz holds 1.47 electrons, and the two across it 1.72 each on average. These counts move charge from anions to cations, so they compare only between sites with like neighbours, and to about 0.03 electron. In our tests such counts followed large changes of a gradient, but not always those of about 10%.", "At Ba, a coarser mesh of k-points may change the gradient by up to a quarter, or by 0.04 × 10²¹ V/m² where it is small.", "The remaining notes are on the crystal's structure and ground state.", "The crystal's relaxation began in space group Pnma with 20 atoms in the primitive cell, and ended within 0.03 Å of the higher symmetry of space group Pm-3m.", "The crystal lies 32 meV per atom above another structure of this formula, one from the Materials Project in space group P6_3/mmc.", "The ground state leaves out spin–orbit coupling, which is strong on Ru, and can change or remove the moments, and with them the order and any gap."]}, "run_times": {"this_property": ["r²SCAN single point with electric field gradients, 2 runs (20 atoms, spin-polarised): 27 s (360 k-points) and 48 s (720 k-points) on 16 vCPUs (AMD EPYC).", "r²SCAN single point (20 atoms, 392 k-points, spin-polarised): 40 s on 16 vCPUs (AMD EPYC).", "Together these used 31 vCPU-minutes."]}}